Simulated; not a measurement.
{"formula": "Ba2Ga3Al4Sn", "space_group": "P-4m2", "property": "plasma frequency and Fermi velocity", "method": {"name": "r²SCAN", "program": "The DFT code and BoltzTraP2 26.3.1", "known_error": "In our tests on 28 metals, its plasma frequencies missed the measured ones by 13% in the median and were mostly too high, most of all in the magnets Fe and FeSn, at 1.7 and 2.6 times the measured."}, "notes": ["BoltzTraP2 interpolated the bands from 576 irreducible k-points. The sums over the Fermi surface are at 300 K, without spin–orbit coupling. The plasma frequency is Drude's, unscreened. All electrons are taken to have one mean free path λ, which isn't calculated. Correlations that make electrons heavier are left out."], "values": {"plasma_frequency_eV": 4.3, "rms_fermi_velocity_1e5_m_per_s": 8.7, "resistivity_times_mean_free_path_1e-16_ohm_m2": 25.9, "lowest_plasma_frequency_eV": 1.72, "highest_plasma_frequency_eV": 5.13, "resistivity_times_mean_free_path_along_best_axis_1e-16_ohm_m2": 18.8, "resistivity_times_mean_free_path_along_worst_axis_1e-16_ohm_m2": 105}, "structure": {"cell": {"a": 4.669, "c": 10.923}, "sites": [["Ba", "2g", 0, 0.5, 0.2541], ["Ga", "1a", 0, 0, 0], ["Ga", "2g", 0, 0.5, 0.626], ["Al", "1c", 0.5, 0.5, 0.5], ["Al", "1d", 0, 0, 0.5], ["Al", "2g", 0, 0.5, 0.8651], ["Sn", "1b", 0.5, 0.5, 0]], "relaxed_in": "r²SCAN", "starting_structure": "a calculated one from the Alexandria database"}, "ground_state": {"method": "r²SCAN", "program": "dft", "energy_above_hull_meV_per_atom": 37, "magnetic_order": "none"}, "notes_on_the_results": {"notes": ["The plasma frequency is 5.13 eV in the ab plane and 1.72 along c, with a root mean square of 4.30. On their own k-mesh, these sums have 0.22 states per eV and atom at the Fermi level.", "The resistivity times λ is 18.8 × 10⁻¹⁶ Ω m² in the ab plane and 105 along c, with a harmonic mean of 25.9."]}, "run_times": {"this_property": ["r²SCAN single point with band energies (10 atoms, 196 k-points, bands at 40 k-points): 17 s on 4 vCPUs (AMD EPYC).", "r²SCAN single point with band energies, 6 runs (10 atoms, 196 k-points): from 10 s (bands at 98 k-points) to 21 s (bands at 576 k-points) on 16 vCPUs (AMD EPYC), summing to 98 s.", "BoltzTraP2, band interpolation and Boltzmann transport, 4 runs (10 atoms): from 5 s (5 bands, 40 irreducible k-points) to 10 s (6 bands, 228 irreducible k-points) on 4 vCPUs (Intel Xeon), summing to 30 s.", "Together these used 29 vCPU-minutes."]}}